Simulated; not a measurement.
{"formula": "CsMnBr3", "space_group": "P6_3/mmc", "property": "the elastic constants, and the bulk, shear and Young's moduli", "method": {"name": "small strains, starting from the crystal as relaxed in LDA", "program": "our DFT code", "run_in": "LDA", "as_run": ["Our DFT code strained the relaxed crystal, in LDA."], "in_general": "The cell is strained slightly along each independent direction, its atoms are relaxed, and the elastic constants are read from the stresses, in the ground state's own method and magnetic order. The moduli are Hill's means for a dense polycrystal at 0 K. They say how a perfect crystal gives at first, and nothing of when it yields or breaks. Our DFT code, VASP or ABINIT gives the forces and stresses, and our own scripts fit the constants to them. Outside our DFT code they also relax the atoms, and they correct VASP's stress for its cutoff."}, "notes": ["Our DFT code strained the relaxed crystal, in LDA."], "values": {"bulk_modulus_in_GPa": 22, "shear_modulus_in_GPa": 10, "Young's_modulus_in_GPa": 27}, "structure": {"cell": {"a": 7.334, "c": 6.141}, "sites": [["Cs", "2c", "1/3", "2/3", 0.25], ["Mn", "2a", 0, 0, 0], ["Br", "6h", 0.8347, 0.6694, 0.25]], "relaxed_in": "LDA", "starting_structure": "a measured one from the Crystallography Open Database"}, "notes_on_the_results": {"notes": ["Elastic constants in GPa (atoms relaxed under strains of about 1%, x along a and y in the plane of a and b, averaged over magnetic domains): C₁₁ = 39.4, C₁₂ = 14.8, C₁₃ = 10.3, C₃₃ = 49.0, C₄₄ = 6.5.", "A polycrystal, by Hill's mean: bulk modulus 22.0 GPa, shear modulus 10.4 GPa, Young's modulus 26.9 GPa, Poisson's ratio 0.30."]}, "run_times": {"this_calculation": ["Our DFT code, LDA relaxation in a fixed cell for the elastic constants, 7 runs (20 atoms, 36 k-points, spin-polarised): from 6 s (1 step) to 41 s (4 steps) on 16 vCPUs, summing to 3.4 min."]}}